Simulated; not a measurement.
{"formula": "CuAsO4", "space_group": "C2/m", "property": "point defect", "of": {"defect": "interstitial O"}, "method": {"name": "DD-RSH-CAM supercell at one k-point, with the atoms held where r²SCAN+rVV10 left them after a search in PBEsol, and corrected for its size", "program": "VASP 6.6.1, with our DFT code for the band gap and the permittivities, and pydefect 0.10.1 for the correction"}, "notes": ["Charges from +2 to −2 were calculated, in a supercell of 72 atoms whose images lie 9.6 Å apart. There, at one mean-value k-point, away from Γ, VASP relaxed 17 defect structures with PBEsol, and then, with r²SCAN+rVV10, the best at each charge that the defect held. A relaxation stops, often at its first step in the second functional, once it is predicted to gain under 4 meV more in the first or 8 meV in the second, and that gain is counted. One that runs out of steps may have up to 50 meV left. The size correction (after Kumagai and Oba) uses a static permittivity of 4.5 to 18.0 by axis.", "Each charge's spin was chosen at a k-point that splits degenerate levels, and in PBEsol unless another came close there, so a higher one may be the true one. Only its likeliest places were calculated, so a lower one may have been missed. Only the nearest neighbours are listed, so longer bonds may be left out.", "The remaining notes are on the crystal's structure and ground state.", "In our tests on oxides and fluorides of Cu or Ag that is beyond divalent, the gap in r²SCAN+rVV10 was typically 45 to 65% narrower than HSE06's, which may itself be too wide."], "caution": "Some of these results are doubtful; see the notes after them.", "structure": {"cell": {"a": 9.242, "b": 2.711, "c": 5.917, "beta": 122.2}, "sites": [["Cu", "2a", 0, 0, 0], ["As", "2d", 0, 0.5, 0.5], ["O", "4i", 0.1514, 0, 0.586], ["O", "4i", 0.4394, 0, 0.1384]], "relaxed_in": "r²SCAN+rVV10", "starting_structure": "a calculated one from the Alexandria database"}, "values": {"host_band_gap_eV": 3.26, "stable_charges": null, "transition_levels": null}, "ground_state": {"method": "r²SCAN+rVV10", "program": "our DFT code", "energy_above_hull_meV_per_atom": 95, "magnetic_order": "none"}, "notes_on_the_results": {"notes": ["VASP then ran DD-RSH-CAM on four of the defect's structures and on the perfect cell, with the atoms held. Those are the states that were stable in r²SCAN or might become so, and the hybrid hasn't tested any other charge. The valence-band top is the perfect cell's highest level, moved by r²SCAN's step from its k-point to the true top, and the gap of 3.3 eV is DD-RSH-CAM's by our DFT code. DD-RSH-CAM's share of exact exchange falls from 100% at short range to 14% at long range, which is the inverse of the crystal's electronic permittivity, and is half way between at 0.3 Å. In our tests DD-RSH-CAM gives Cu₂O its measured gap, but makes those of CuCl, CuBr and CuI 0.5 to 0.8 eV too wide.", "A charge of −1 isn't counted, since its last carriers may belong to the host, and stay near the defect only in so small a cell. But it may be a real state of the defect.", "As the Fermi level rises through the gap, the defect's charge seems to go from +1 to −1. (+1/−1) isn't settled: at a charge of 0, a further hole may well be held like the one before it, but this method can't show by how much. Whatever that state's energy, the charges +1 and −1 cross 1.11 eV above the valence-band top and 2.16 eV below the conduction-band bottom, so the acceptor level is at least that deep. The charge of +1 may not be stable at all, since the state at a charge of 0 may lie lower.", "Counting from the valence-band top, the study from r²SCAN+rVV10's energies, in HSE06's gap of 2.1 eV, has (+1/0) at 1.35 eV. That puts (+1/0) 0.80 eV below HSE06's conduction-band bottom.", "At a charge of −1, with one unpaired electron, it has 1 O at 1.37 Å, and one O atom has moved 0.9 Å away from it. At a charge of +1, with one unpaired electron, it has 1 O at 1.30 Å, and one O atom has moved 0.8 Å off its site.", "At a charge of −1, DD-RSH-CAM leaves a force of 4.4 eV/Å, net of any in the perfect cell, on an atom, so that state might gain up to some tenths of an eV by relaxing.", "At a charge of +1 and −1 the host's own atoms have taken moments in the hybrid, which the runs without spin lack. That can make it far too stable, so these levels and energies can't be trusted.", "These further numbers aren't settled. By DD-RSH-CAM's own states, at +2, +1, 0 and −1, (0/−1) lies 0.95 eV inside the valence band.", "The remaining notes are on the crystal's structure and ground state.", "Another structure of this formula, one built by analogy with a form of AuAsO₄, in space group C2/c, lies 16 meV per atom below the crystal."], "on_the_method": {"known_error": "This sort of defect wasn't checked systematically, but donors' levels deeper than 0.1 eV were 0.4 eV from measured ones on average, and anion vacancies' 0.2 eV."}}, "run_times": {"this_property": ["Our DFT code, r²SCAN DFPT permittivity and Born charges with their ground state (6 atoms, 400 k-points, further k-points of its own for the field's response): 12 s on 16 vCPUs (AMD EPYC).", "Our DFT code, RPA@r²SCAN dielectric matrix at one q-point with its ground state (6 atoms, 9 k-points, 563 empty bands, 150 eV screening cutoff): 11 s on 4 vCPUs (Intel Xeon).", "Our DFT code, DD-RSH-CAM single point (6 atoms, 240 k-points): 47 s on 16 vCPUs (Intel Xeon).", "Our DFT code, DD-RSH-CAM's screened stand-in single point with band energies, 2 runs (6 atoms, 240 k-points): 40 s (bands at 1 k-point) and 57 s (bands at 5 k-points) on 16 vCPUs.", "Our DFT code, r²SCAN single point, 2 runs (6 atoms): 6 s (144 k-points) and 8 s (675 k-points) on 4 vCPUs (AMD EPYC).", "Our DFT code, r²SCAN single point with band energies, 3 runs (6 atoms, 400 k-points): from 7 s (bands at 33 k-points) to 16 s (bands at 498 k-points) on 4 vCPUs (AMD EPYC), summing to 31 s.", "Our DFT code, HSE06 single point with band energies (6 atoms, 240 k-points, bands at 5 k-points): 69 s on 16 vCPUs (AMD EPYC).", "Our DFT code, r²SCAN single point with band energies (6 atoms, 288 k-points, bands at 4 k-points): 8 s on 4 vCPUs (AMD EPYC).", "Our DFT code, r²SCAN DFPT Γ-point phonons, permittivity and Born charges with their ground state (6 atoms, 400 k-points, further k-points of its own for the field's response): 18 s on 16 vCPUs (AMD EPYC).", "pydefect, finite-size charge corrections, 17 runs: 2 to 3 s each on 4 vCPUs (AMD EPYC), summing to 50 s.", "Its runs, timed or not, include those on the perfect crystal, and the semilocal search for the defect's structures."]}}